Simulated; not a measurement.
{"formula": "Ba3Ti2O7", "space_group": "Fmm2", "property": "quasiparticle band gap", "method": {"name": "G₀W₀ from r²SCAN with the DFT code's correction for the incomplete basis, without phonons or spin–orbit coupling, but for the values that name the coupling", "program": "The DFT code, with the basis correction from", "known_error": "In our tests on 28 compounds of Ti, V or Cr, G₀W₀ from r²SCAN with the basis correction and the self-energy's diagonal alone missed 9 measured band gaps by 0.3 eV on average (by 6% in the median) and by 0.9 at worst, and was too wide in 7 and too narrow in 2. It lay from 0.27 eV below to 2.61 eV above the 19 measured optical gaps, which excitons can lower, and differed from them by 32% in the median. Spin–orbit coupling was included in 24 of those tests."}, "notes": ["For the gap with spin–orbit coupling, each band edge is moved as the coupling moves it in r²SCAN.", "Excitons absorb light below this gap: by some tens of meV in a covalent semiconductor, by up to several tenths of an eV in an oxide, and by 1 to 4 eV where molecular ions or separate groups, such as NO₂⁻ or VO₄³⁻, hold them.", "Coordinates of k are in the reciprocal axes of the conventional cell."], "caution": "Some of these results are doubtful; see the notes after them.", "values": {"band_gap_eV": 4.0, "gap_type": "indirect", "valence_top_at": "zone-boundary point k = (0, 0, 1)", "conduction_bottom_at": "Γ", "least_direct_gap_eV": 4.23, "least_direct_gap_at": "zone-boundary point k = (0, 1, 0)", "numerical_error_eV": 0.25, "quasiparticle_weight_at_valence_top": 0.74, "quasiparticle_weight_at_conduction_bottom": 0.75, "gap_between_the_same_states_in_r²SCAN_eV": 2.77, "gap_between_the_same_states_with_bare_exchange_eV": 14.8, "band_gap_with_spin_orbit_eV": 4.0, "least_direct_gap_with_spin_orbit_eV": 4.19}, "structure": {"cell": {"a": 5.697, "b": 21.234, "c": 5.714}, "sites": [["Ba", "4a", 0, 0, 0], ["Ba", "8c", 0, 0.1835, 0.0014], ["Ti", "8c", 0, 0.095, 0.4882], ["O", "4a", 0, 0, 0.5147], ["O", "8c", 0, 0.1861, 0.5142], ["O", "16e", 0.245, 0.0945, 0.2659]], "relaxed_in": "r²SCAN", "starting_structure": "a calculated one from the Materials Project"}, "ground_state": {"method": "r²SCAN", "program": "dft", "energy_above_hull_meV_per_atom": 5, "band_gap_eV": 2.77, "magnetic_order": "none"}, "notes_on_the_results": {"notes": ["In r²SCAN the conduction-band bottom is at the zone-boundary point k = (0, 1, 0), where G₀W₀'s band is too near its own bottom to tell which is lower.", "On 25 k-points, with the screening and the empty bands cut off at 100 eV, G₀W₀'s gap is an unconverged 4.10 eV between the final edge states. Extrapolating the mesh, from 15 and 25 points, changes that by −0.02 eV. The DFT code's own correction for the incomplete basis, taken from two further runs on that finer mesh, one without it and one with it and with the program's own choice of bands and screening cutoff, changes it by −0.08 eV. An edge lies between the mesh's points, where the correction is interpolated. The numerical error is about ±0.25 eV, mostly from the basis. The basis's share of that error isn't measured for this crystal, but is taken as 40% of the correction, and at least 0.25 eV.", "The compact d levels of Ti converge very slowly with the basis in GW, so where they form a band edge, the gap rests on the DFT code's correction for that basis, and may be off by a few tenths of an eV. Its accuracy isn't established for Ti, where the error may be larger.", "Spin–orbit coupling changes r²SCAN's gap by under 0.02 eV.", "As is usual, this G₀W₀ takes only the self-energy's diagonal, and linearises the quasiparticle equation. The weights Z are from the runs without the basis correction.", "The DFT code gives the quasiparticle levels and their correction for the basis, and our own scripts extrapolate them in k-points and interpolate them onto a denser mesh of k-points."]}, "run_times": {"this_property": ["G₀W₀@r²SCAN quasiparticle energies with their ground state, 2 runs (12 atoms, 440 bands, 100 eV screening cutoff): 39 s (15 k-points) and 64 s (25 k-points) on 4 vCPUs (AMD EPYC).", "r²SCAN single point with band energies, 2 runs (12 atoms, 64 k-points): 12 s (bands at 2 k-points) and 13 s (bands at 11 k-points) on 4 vCPUs (AMD EPYC).", "G₀W₀@r²SCAN quasiparticle energies without the basis correction, with their ground state (12 atoms, 25 k-points, 440 bands, 100 eV screening cutoff): 2.1 min on 4 vCPUs (Intel Xeon).", "G₀W₀@r²SCAN quasiparticle energies with the basis correction, with their ground state (12 atoms, 25 k-points, 299 bands, 101 eV screening cutoff): 4.1 min on 4 vCPUs (Intel Xeon).", "r²SCAN+SOC single point with band energies (12 atoms, 64 k-points, with a search for the band edges over many further k-points): 37 s on 16 vCPUs (AMD EPYC).", "Together these used 43 vCPU-minutes."]}}